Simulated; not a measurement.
{"formula": "HgGaSeCl", "space_group": "P3m1", "property": "spin–orbit splittings at the band edges", "method": {"name": "r²SCAN with spin–orbit coupling", "program": "dft", "known_error": "In our tests on 11 semiconductors with no atom heavier than tellurium, r²SCAN's split-off energies were typically 5% under the measured ones (in Carrier and Wei, arXiv:cond-mat/0403409), while its gaps are usually too narrow, and its spin splittings have had only one test against measurement (Sakano et al., arXiv:1205.3005)."}, "notes": ["The bands, and so the gap, were made self-consistent with spin–orbit coupling, with no atom moved.", "Coordinates of k are in the reciprocal axes of the conventional cell.", "The remaining notes are on the crystal's structure and ground state.", "The gap in r²SCAN+rVV10 is typically 20 to 30% too narrow, by our tests."], "caution": "The crystal's structure or ground state is in some doubt; see the notes after the results.", "values": {"r²SCAN_gap_without_the_coupling_eV": 1.43, "r²SCAN_gap_with_the_coupling_eV": 1.42, "valence_top_at": "H", "conduction_bottom_at": "near k = (0, 0, 0.49)", "valence_spin_splitting_meV": 3, "conduction_spin_splitting_meV": 4, "conduction_spin_splitting_coefficient_α_eV_Å": 0.33}, "structure": {"cell": {"a": 3.746, "c": 9.124}, "sites": [["Hg", "1a", 0, 0, 0], ["Ga", "1b", "1/3", "2/3", 0.4563], ["Se", "1c", "2/3", "1/3", 0.3344], ["Cl", "1b", "1/3", "2/3", 0.6898]], "relaxed_in": "r²SCAN+rVV10", "starting_structure": "a calculated one from the Alexandria database"}, "ground_state": {"method": "r²SCAN+rVV10", "program": "dft", "energy_above_hull_meV_per_atom": 71, "magnetic_order": "none"}, "notes_on_the_results": {"notes": ["Without the coupling, neither edge is a threefold level that lies clear of the other bands, so no split-off energy is given.", "Spins at the valence edge: the band's two branches lie 2.6 meV apart. The edge is a valley away from the k-points at which time reversal makes them meet, so it has no linear coefficient. Of such points the band comes nearest to the edge at M, 349 meV lower, near which its branches part by 2αk, with α of 0.05 eV Å roughly along [2 1 0], under 0.05 along [0 1 0], and next to nothing at right angles to both.", "Spins at the conduction edge: the band's two branches lie 4.5 meV apart. The edge lies 0.008 Å⁻¹ from A, where time reversal makes them meet, and under 1 meV lower than the band there. Near A they part by 2αk, with a linear coefficient α of 0.33 eV Å across [0 0 1] and next to nothing along it. The spins circle round the point at right angles to k, in Rashba's pattern. Their component along any one axis makes up at most 50% of their squared length, with each direction of k weighted by its splitting squared. Rashba's pattern makes up 100% of the spins' squared length, with the same weights.", "The remaining notes are on the crystal's structure and ground state.", "The crystal's relaxation moved far from the starting structure.", "The crystal's relaxation began in space group Cm with 4 atoms in the primitive cell, and ended within 0.03 Å of the higher symmetry of space group P3m1."]}, "run_times": {"this_property": ["r²SCAN single point, 2 runs (4 atoms): 9 s (72 k-points) and 16 s (320 k-points) on 4 vCPUs (Intel Xeon).", "r²SCAN single point with band energies, 3 runs (4 atoms, 72 k-points): from 10 s (bands at 30 k-points) to 19 s (bands at 165 k-points) on 4 vCPUs (Intel Xeon), summing to 46 s.", "r²SCAN+SOC single point with band energies (4 atoms, 72 k-points, with a search for the band edges over many further k-points): 20 s on 16 vCPUs (Intel Xeon).", "Together these used 10 vCPU-minutes."]}}